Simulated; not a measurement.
{"formula": "C4H6N3NaO6", "space_group": "P2_1/c", "property": "orbital make-up of the electronic states", "method": {"name": "r²SCAN+rVV10, with Löwdin's projections of the states", "program": "our DFT code", "known_error": "In our tests on 61 crystals, our DFT code and VASP agreed within 0.05 eV on a centre and 1 point on a share nine times in ten, but another choice of orbitals often changes a share by 10 to 60% of itself, and typically moves a centre by 0.1 eV, or by 0.3 for an early metal's d and 0.7 for a metal's p."}, "notes": ["Our DFT code projects the states on free atoms' orbitals, made orthogonal by Löwdin's method, and our own script averages over energy, so counts and shares are approximate.", "A shell's centre is the mean energy of the middle 80% of its filled states, over all its element's atoms, and its marks are the means around their 10% and 90% points. Its count includes its share of the bonds, so a formally empty shell has one too.", "Energies are from the valence-band top, and states are counted down to −12 eV. A shell may have gaps between its marks, so its centre is a mean and needn't be a level. Weight in a distant band can pull a mark far out, and the centre too.", "The shares of the highest filled and the lowest empty state are means over any states that are degenerate with them. Those within 0.3 eV can differ, since a flatter band nearby can outweigh that state.", "The rest of the states lies in shells that aren't named, such as most elements' outer s, or in no orbital, as between the atoms. Most metals' empty p shells aren't projected on, so their neighbours' counts and shares take in part of that weight.", "The remaining notes are on the crystal's structure and ground state.", "The gap in r²SCAN+rVV10 is typically 20 to 30% too narrow, by our tests."], "caution": "Some of these results are doubtful; see the notes after them.", "values": {"filled_shells": {"C 2p": {"electrons_per_atom": 2.3, "centre_eV": -5.36, "lower_mark_eV": -10.4, "upper_mark_eV": -0.5}, "O 2p": {"electrons_per_atom": 4.8, "centre_eV": -2.71, "lower_mark_eV": -7.0, "upper_mark_eV": -0.3}, "N 2p": {"electrons_per_atom": 3.3, "centre_eV": -3.91, "lower_mark_eV": -9.4, "upper_mark_eV": -0.6}, "H 1s": {"electrons_per_atom": 0.4, "centre_eV": -6.63, "lower_mark_eV": -9.6, "upper_mark_eV": -3.2}}, "shares_within_0.3_eV_of_the_valence_band_top_percent": {"O 2p": 70, "C 2p": 15, "N 2p": 12, "the rest": 3}, "shares_within_0.3_eV_of_the_conduction_band_bottom_percent": {"C 2p": 51, "O 2p": 28, "N 2p": 17, "the rest": 4}, "shares_of_the_highest_filled_state_percent": {"O 2p": 83, "N 2p": 11, "C 2p": 2, "the rest": 3}, "shares_of_the_lowest_empty_state_percent": {"C 2p": 51, "O 2p": 28, "N 2p": 17, "the rest": 4}}, "structure": {"cell": {"a": 6.653, "b": 10.549, "c": 12.77, "beta": 117.55}, "sites": [["Na", "4e", 0.2448, 0.0707, 0.4967], ["C", "4e", 0.2354, 0.1403, 0.9112], ["C", "4e", 0.2495, 0.1211, 0.0294], ["C", "4e", 0.2676, 0.0102, 0.0944], ["C", "4e", 0.2782, 0.6258, 0.5699], ["O", "4e", 0.158, 0.5444, 0.1275], ["O", "4e", 0.224, 0.2511, 0.8752], ["O", "4e", 0.2387, 0.0413, 0.8549], ["O", "4e", 0.2614, 0.6536, 0.4658], ["O", "4e", 0.2993, 0.706, 0.6431], ["O", "4e", 0.3455, 0.5945, 0.9061], ["N", "4e", 0.2436, 0.2201, 0.0936], ["N", "4e", 0.2571, 0.1689, 0.1903], ["N", "4e", 0.2711, 0.0447, 0.196], ["H", "4e", 0.1923, 0.5105, 0.2048], ["H", "4e", 0.2194, 0.6302, 0.1401], ["H", "4e", 0.249, 0.2195, 0.2597], ["H", "4e", 0.249, 0.5702, 0.4159], ["H", "4e", 0.2988, 0.5756, 0.8234], ["H", "4e", 0.3013, 0.6809, 0.9109]], "relaxed_in": "r²SCAN+rVV10", "starting_structure": "a measured one from the Crystallography Open Database"}, "ground_state": {"method": "r²SCAN+rVV10", "program": "our DFT code", "energy_above_hull_meV_per_atom": 153, "magnetic_order": "none"}, "notes_on_the_results": {"notes": ["What a shell has below the lowest energy that is counted, as in the 2s bands of N, O and F, is left out, so its count can be short. That limit may run through a band here, so the marks and centres of C 2p may depend on it.", "The remaining notes are on the crystal's structure and ground state.", "Its volume ends 5% smaller than in the measured structure from which it began. The calculation leaves out thermal and zero-point expansion."]}, "run_times": {"this_property": ["Our DFT code, r²SCAN+rVV10 single point with density of states (80 atoms, 36 k-points, 270-point k-mesh for the density of states): 3.3 min on 16 vCPUs (AMD EPYC)."]}}